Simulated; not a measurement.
{"formula": "Sc6Ru5Ir", "space_group": "Immm", "property": "Bader charges", "method": {"name": "r²SCAN, with Bader's analysis of the density", "program": "our DFT code", "known_error": "In our tests on over 100 crystals, our DFT code's and VASP's mean charges of an element differed by 0.01 e in the median, and by about 0.3 e at most, in perchlorates, where our DFT code's match a calculation with all the electrons."}, "notes": ["Sites are numbered by element in the order of the structure's list, and are given only where an element's atoms differ by 0.05 e or more.", "A Bader charge is not an oxidation state: in a salt it's usually smaller, and in an alloy it also counts how the atoms share the space.", "Our own script averages the atoms' charges, and gives any maximum of the density on a bond between two like atoms of a non-metal or metalloid to those atoms.", "Electrons between the atoms, as in an electride, count as an atom's unless the density has a maximum there.", "The values leave out spin–orbit coupling."], "values": {"mean_charges_e": {"Sc": 1.5, "Ru": -1.43, "Ir": -1.87}, "charges_of_unlike_sites_e": {"Ru1": -1.39, "Ru2": -1.5, "Ru3": -1.38}, "mean_basin_volumes_Å3": {"Sc": 9.9, "Ru": 22.3, "Ir": 24.8}}, "structure": {"cell": {"a": 4.519, "b": 6.388, "c": 13.554}, "sites": [["Sc", "4g", 0, 0.2475, 0], ["Sc", "8l", 0, 0.2513, 0.3325], ["Ru", "2b", 0, 0.5, 0.5], ["Ru", "4i", 0, 0, 0.1671], ["Ru", "4j", 0.5, 0, 0.3343], ["Ir", "2c", 0.5, 0.5, 0]], "relaxed_in": "r²SCAN", "starting_structure": "a calculated one from the Alexandria database"}, "ground_state": {"method": "r²SCAN", "program": "our DFT code", "energy_above_hull_meV_per_atom": 0, "magnetic_order": "none"}, "run_times": {"this_property": ["Our DFT code, r²SCAN single point with Bader charges (12 atoms, 480 k-points): 13 s on 16 vCPUs (AMD EPYC)."]}}